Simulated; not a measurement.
{"formula": "Er2S3", "space_group": "P2_1/m", "property": "relaxed structure and ground state", "method": {"name": "PBE", "program": "our DFT code", "in_general": "The crystal is relaxed with density functional theory in our DFT code, a plane-wave PAW code, using PBE, a GGA functional, with spin. DFT starts from a learned potential's guess (PET-MAD or PET-OMat) where that lies near the starting structure, and from the starting structure too where the guess goes far. A few collinear magnetic orders are tried wherever a moment survives, and the relaxation keeps the starting symmetry unless such an order lowers it. All this is at 0 K, for perfectly ordered crystals, without zero-point energy, spin–orbit coupling, a Hubbard U or long-range dispersion forces.", "caveats": ["Holding 4f in the core can leave false steps in formation energy against La and Lu, which keep it in the valence. We haven't measured them in PBE. A frozen 4f shell overstates the lanthanides' contraction. In our r²SCAN tests against measured cells, insulators' volumes were typically 2% too large with Pr or Nd and 1 to 2% too small with Dy to Tm, against 0.5% too large with Y, La or Lu.", "Our PAW files hold the 4f electrons of Er in the core, as those of a trivalent ion, so its 4f moments and levels are left out unless a method treats that shell by name."]}, "notes": ["Er is calculated as trivalent, with its 4f electrons held in the core, so their moment and levels are left out. Its PAW file is pslibrary's, regenerated by Quantum ESPRESSO 7.5's atomic code with an added f projector that was set by agreement with VASP.", "Holding 4f in the core can leave false steps in formation energy against La and Lu, which keep it in the valence. We haven't measured them in PBE. A frozen 4f shell overstates the lanthanides' contraction. In our r²SCAN tests against measured cells, insulators' volumes were typically 2% too large with Pr or Nd and 1 to 2% too small with Dy to Tm, against 0.5% too large with Y, La or Lu."], "structure": {"cell": {"a": 10.112, "b": 3.993, "c": 17.551, "beta": 98.62}, "sites": [["Er", "2e", 0.013, 0.25, 0.1003], ["Er", "2e", 0.311, 0.25, 0.4795], ["Er", "2e", 0.3121, 0.25, 0.7793], ["Er", "2e", 0.3761, 0.25, 0.0703], ["Er", "2e", 0.6701, 0.25, 0.7181], ["Er", "2e", 0.9512, 0.25, 0.3853], ["S", "2e", 0.133, 0.25, 0.9689], ["S", "2e", 0.1815, 0.25, 0.319], ["S", "2e", 0.231, 0.25, 0.6272], ["S", "2e", 0.4477, 0.25, 0.9247], ["S", "2e", 0.4925, 0.25, 0.2318], ["S", "2e", 0.5486, 0.25, 0.5757], ["S", "2e", 0.79, 0.25, 0.8683], ["S", "2e", 0.8626, 0.25, 0.2177], ["S", "2e", 0.8847, 0.25, 0.5323]], "relaxed_in": "PBE", "starting_structure": "a measured one from the Crystallography Open Database", "before_relaxation": {"space_group": "P2_1/m", "cell": {"a": 10.072, "b": 3.976, "c": 17.389, "beta": 98.66}, "sites": [["Er", "2e", 0.0132, 0.25, 0.1014], ["Er", "2e", 0.311, 0.25, 0.4794], ["Er", "2e", 0.313, 0.25, 0.7796], ["Er", "2e", 0.3755, 0.25, 0.07], ["Er", "2e", 0.6705, 0.25, 0.7188], ["Er", "2e", 0.9508, 0.25, 0.3849], ["S", "2e", 0.1331, 0.25, 0.9685], ["S", "2e", 0.1795, 0.25, 0.3171], ["S", "2e", 0.2321, 0.25, 0.6269], ["S", "2e", 0.4474, 0.25, 0.9244], ["S", "2e", 0.4925, 0.25, 0.2323], ["S", "2e", 0.5481, 0.25, 0.5762], ["S", "2e", 0.7892, 0.25, 0.8688], ["S", "2e", 0.863, 0.25, 0.2176], ["S", "2e", 0.8847, 0.25, 0.5335]]}}, "values": {"volume_Å3_per_atom": 23.35, "density_g_per_cm3": 6.13, "formation_energy_eV_per_atom": -2.083, "band_gap_eV": 1.47, "least_direct_gap_eV": 1.47, "magnetic_order_without_4f_moments": "none"}, "measured": ["Measured at an unlisted temperature: a = 10.072 Å, b = 3.976 Å, c = 17.389 Å and β = 98.66° (Journal of Alloys and Compounds 323, 91, 2001; COD 1526828). The relaxed volume is 1.8% larger. In the measured cell, the relaxed fractional coordinates put every atom within 0.04 Å of its measured place."], "notes_on_the_results": {"notes": ["Relaxed Er₂S₃: space group P2_1/m, 30 atoms in the primitive cell, 23.35 Å³ per atom, 6.13 g/cm³", "Neighbours: Er1 and Er3 have 6 S at 2.66 to 2.84 Å [ErS₆ octahedron, angles 77 to 108°]. Er2, Er4 and Er6 have 7 S at 2.67 to 2.94 Å. Er5 has 6 S at 2.62 to 2.81 Å [ErS₆ octahedron, angles 84 to 98°]. S1, S2 and S3 have 4 Er at 2.64 to 2.92 Å. S4 and S6 have 4 Er at 2.62 to 2.76 Å. S5 and S7 have 5 Er at 2.73 to 2.92 Å. S8 has 4 Er (2 at 2.67, 1 at 2.74 and 1 at 2.94 Å). S9 has 5 Er (1 at 2.76, 2 at 2.80 and 2 at 2.85 Å). The shortest Er–Er distance is 3.76 Å.", "Formation energy: −2.083 eV per atom, from hcp Er (space group P6_3/mmc) and orthorhombic S₈ (space group Fddd).", "Magnetism: no moments survive from a start with parallel spins. Er's 4f moment is left out, since its 4f electrons are held in the core.", "Band gap (PBE): 1.47 eV, direct, at Γ."]}, "run_times": {"this_calculation": ["The learned potential PET-OMat, first guess at the structure, which DFT may not use (30 atoms): 8 s on 4 vCPUs (Intel Xeon).", "Our DFT code, PBE single point (30 atoms, 16 k-points, spin-polarised): 44 s on 4 vCPUs (AMD EPYC).", "Our DFT code, PBE single point (30 atoms, 60 k-points): 7 s on 16 vCPUs (AMD EPYC).", "Our DFT code, PBE relaxation (30 atoms, 16 k-points, 8 steps): 35 s on 16 vCPUs (AMD EPYC).", "Our DFT code, PBE single point with band energies (30 atoms, 16 k-points, bands at 52 k-points): 18 s on 16 vCPUs (AMD EPYC).", "Our DFT code, PBE single point with band energies (30 atoms, 16 k-points, bands at 5 k-points): 21 s on 4 vCPUs (AMD EPYC).", "Together these used 21 vCPU-minutes."]}}